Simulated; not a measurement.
{"series": "the dangling bond left at site 131 in a stack of nitrided SiO₂ on Si(110), and in stacks of the same bonding, by the channel's share of Ge", "what_changes": "the channel's share of Ge", "about": "These values are gathered from the members' own records, and the series may have further members that aren't given here. A pair of members is compared in the methods that have both. The methods disagree on it if two put it in opposite orders, each by more than any stated margin, and it's otherwise too close to tell if one is within that margin. Signs are counted likewise. A percentage is null where the mean size is within the margin. Agreement between methods doesn't show that they're right.", "quantities": [{"quantity": "the level +1/0, in eV over the valence edge that each member names", "methods_and_checks": ["Plane-wave PAW DFT, with waves that fade out about a cutoff of 510 eV and end at 561, the one k-point (¼, ¼, ¼) and 0.01 eV of Gaussian smearing. The meta-GGA r²SCAN and the screened hybrid HSE06 each relaxed all the atoms, at a fixed lattice. Each cell is a periodic stack of 200 to 350 atoms or so, and a charge's images are corrected for in a model of layered dielectrics. Each charge has the lowest form that a search found near that site with the charge kept at the defect. Where a level lies outside the stack's gap, one of its charges is only metastable, and may lie several eV over a form that gives its carrier to the bands. A layer's band edges are calculated apart, in the same functional on a k-mesh, and lined up by the potential at its inner atoms. They are the bulk material's, and lack a thin layer's confinement, though a monolayer's are those of the lone sheet. A crystal's have r²SCAN's shift from spin–orbit coupling, which nothing else has, and a glass's lie in the tails of its bands. Against 10 measured levels of dangling bonds at Si and SiC under SiO₂, HSE06 was 0.58 eV off on average (28% of the gap). That failed our check, as it did no better between like cases than predicting no change. On Si its +1/0 levels were on average 0.31 eV too low (28%), and its 0/−1 levels 0.13 eV too high (12%). On SiC those of a C adatom over a second-layer C, which may not be the measured centre, were 2.01 eV too high (62%). Against 46 measured levels of main-group defects in bulk crystals, placed in the middle of such stacks' channels, HSE06 gave a value for 43, and was 0.13 eV off on average (7% of the gap). That missed our marks, but beat predicting no change between like cases. Against 24 measured levels of transition metals placed likewise, HSE06 was 0.18 eV off on average (13% of the gap). That passed our check. Against 9 measured levels in insulators, which are less surely assigned, HSE06 gave a value for 7, and was 0.54 eV off on average (8% of the insulator's calculated gap), mostly too low. That missed our marks, but beat predicting no change between like cases. Against 36 measured valence offsets at insulators, HSE06 was 0.73 eV off on average (36% of their size), mostly too low. That missed our marks, but beat predicting no change between like cases. HSE06's isotropic hyperfine couplings were a median of 22% from 9 measured ones. That missed our marks, but beat predicting no change between like cases."], "members": [{"member": "0%: a dangling bond on N, backed by two Si, 0.2 Å into the Si from interface 2, Si(110) under nitrided SiO₂ (at H131), from the valence edge of Si", "note": "In HSE06's charge +1 and 0 every held start rebonded, so that the defect left the site at which it was made, or spread into the glass. A level to a charge that stayed includes that rearrangement, which needn't be undone when the carrier returns.", "HSE06": 0.59, "HISS": 0.67, "TASK": 0.4, "r²SCAN": 0.34}, {"member": "25%: a dangling bond on N, backed by two Si, 0.2 Å into the Si₀.₇₅Ge₀.₂₅ from interface 2, strained Si₀.₇₅Ge₀.₂₅(110) under nitrided SiO₂ (at H131), from the valence edge of Si₀.₇₅Ge₀.₂₅", "note": "In HSE06's charge +1 and 0 every held start rebonded, so that the defect left the site at which it was made, or spread into the glass. A level to a charge that stayed includes that rearrangement, which needn't be undone when the carrier returns.", "HSE06": 0.35, "HISS": 0.42, "TASK": 0.18, "r²SCAN": 0.13}], "agreement": {"margin": 0.05, "HISS against HSE06": {"on_each_member's_sign": {"agree": 2, "disagree": 0}, "on_each_pair's_order": {"agree": 1, "disagree": 0}, "mean_difference": 0.075, "mean_absolute_difference_as_percent_of_the_mean_size": 16.0, "mean_absolute_difference_in_changes_between_members_as_percent_of_their_mean_size": 4.2}, "TASK against HSE06": {"on_each_member's_sign": {"agree": 2, "disagree": 0}, "on_each_pair's_order": {"agree": 1, "disagree": 0}, "mean_difference": -0.18, "mean_absolute_difference_as_percent_of_the_mean_size": 38.3, "mean_absolute_difference_in_changes_between_members_as_percent_of_their_mean_size": 8.3}, "r²SCAN against HSE06": {"on_each_member's_sign": {"agree": 2, "disagree": 0}, "on_each_pair's_order": {"agree": 1, "disagree": 0}, "mean_difference": -0.235, "mean_absolute_difference_as_percent_of_the_mean_size": 50.0, "mean_absolute_difference_in_changes_between_members_as_percent_of_their_mean_size": 12.5}}}, {"quantity": "the level 0/−1, in eV over the valence edge that each member names", "methods_and_checks": ["Plane-wave PAW DFT, with waves that fade out about a cutoff of 510 eV and end at 561, the one k-point (¼, ¼, ¼) and 0.01 eV of Gaussian smearing. The meta-GGA r²SCAN and the screened hybrid HSE06 each relaxed all the atoms, at a fixed lattice. Each cell is a periodic stack of 200 to 350 atoms or so, and a charge's images are corrected for in a model of layered dielectrics. Each charge has the lowest form that a search found near that site with the charge kept at the defect. Where a level lies outside the stack's gap, one of its charges is only metastable, and may lie several eV over a form that gives its carrier to the bands. A layer's band edges are calculated apart, in the same functional on a k-mesh, and lined up by the potential at its inner atoms. They are the bulk material's, and lack a thin layer's confinement, though a monolayer's are those of the lone sheet. A crystal's have r²SCAN's shift from spin–orbit coupling, which nothing else has, and a glass's lie in the tails of its bands. Against 10 measured levels of dangling bonds at Si and SiC under SiO₂, HSE06 was 0.58 eV off on average (28% of the gap). That failed our check, as it did no better between like cases than predicting no change. On Si its +1/0 levels were on average 0.31 eV too low (28%), and its 0/−1 levels 0.13 eV too high (12%). On SiC those of a C adatom over a second-layer C, which may not be the measured centre, were 2.01 eV too high (62%). Against 46 measured levels of main-group defects in bulk crystals, placed in the middle of such stacks' channels, HSE06 gave a value for 43, and was 0.13 eV off on average (7% of the gap). That missed our marks, but beat predicting no change between like cases. Against 24 measured levels of transition metals placed likewise, HSE06 was 0.18 eV off on average (13% of the gap). That passed our check. Against 9 measured levels in insulators, which are less surely assigned, HSE06 gave a value for 7, and was 0.54 eV off on average (8% of the insulator's calculated gap), mostly too low. That missed our marks, but beat predicting no change between like cases. Against 36 measured valence offsets at insulators, HSE06 was 0.73 eV off on average (36% of their size), mostly too low. That missed our marks, but beat predicting no change between like cases. HSE06's isotropic hyperfine couplings were a median of 22% from 9 measured ones. That missed our marks, but beat predicting no change between like cases."], "members": [{"member": "0%: a dangling bond on N, backed by two Si, 0.2 Å into the Si from interface 2, Si(110) under nitrided SiO₂ (at H131), from the valence edge of Si", "note": "In HSE06's charge +1 and 0 every held start rebonded, so that the defect left the site at which it was made, or spread into the glass. A level to a charge that stayed includes that rearrangement, which needn't be undone when the carrier returns.", "HSE06": 1.39, "HISS": 1.7, "TASK": 1.13, "r²SCAN": 1.12}, {"member": "25%: a dangling bond on N, backed by two Si, 0.2 Å into the Si₀.₇₅Ge₀.₂₅ from interface 2, strained Si₀.₇₅Ge₀.₂₅(110) under nitrided SiO₂ (at H131), from the valence edge of Si₀.₇₅Ge₀.₂₅", "note": "In HSE06's charge +1 and 0 every held start rebonded, so that the defect left the site at which it was made, or spread into the glass. A level to a charge that stayed includes that rearrangement, which needn't be undone when the carrier returns.", "HSE06": 1.11, "HISS": 1.38, "TASK": 0.86, "r²SCAN": 0.86}], "agreement": {"margin": 0.05, "HISS against HSE06": {"on_each_member's_sign": {"agree": 2, "disagree": 0}, "on_each_pair's_order": {"agree": 1, "disagree": 0}, "mean_difference": 0.29, "mean_absolute_difference_as_percent_of_the_mean_size": 23.2, "mean_absolute_difference_in_changes_between_members_as_percent_of_their_mean_size": 14.3}, "TASK against HSE06": {"on_each_member's_sign": {"agree": 2, "disagree": 0}, "on_each_pair's_order": {"agree": 1, "disagree": 0}, "mean_difference": -0.255, "mean_absolute_difference_as_percent_of_the_mean_size": 20.4, "mean_absolute_difference_in_changes_between_members_as_percent_of_their_mean_size": 3.6}, "r²SCAN against HSE06": {"on_each_member's_sign": {"agree": 2, "disagree": 0}, "on_each_pair's_order": {"agree": 1, "disagree": 0}, "mean_difference": -0.26, "mean_absolute_difference_as_percent_of_the_mean_size": 20.8, "mean_absolute_difference_in_changes_between_members_as_percent_of_their_mean_size": 7.1}}}, {"quantity": "the formation energy of charge +1, in eV, from the site with its H, with atoms exchanged with their elements and the Fermi level at the valence edge that each member names", "methods_and_checks": ["Plane-wave PAW DFT, with waves that fade out about a cutoff of 510 eV and end at 561, the one k-point (¼, ¼, ¼) and 0.01 eV of Gaussian smearing. The meta-GGA r²SCAN and the screened hybrid HSE06 each relaxed all the atoms, at a fixed lattice. Each cell is a periodic stack of 200 to 350 atoms or so, and a charge's images are corrected for in a model of layered dielectrics. Each charge has the lowest form that a search found near that site with the charge kept at the defect. Where a level lies outside the stack's gap, one of its charges is only metastable, and may lie several eV over a form that gives its carrier to the bands. A layer's band edges are calculated apart, in the same functional on a k-mesh, and lined up by the potential at its inner atoms. They are the bulk material's, and lack a thin layer's confinement, though a monolayer's are those of the lone sheet. A crystal's have r²SCAN's shift from spin–orbit coupling, which nothing else has, and a glass's lie in the tails of its bands. Against 10 measured levels of dangling bonds at Si and SiC under SiO₂, HSE06 was 0.58 eV off on average (28% of the gap). That failed our check, as it did no better between like cases than predicting no change. On Si its +1/0 levels were on average 0.31 eV too low (28%), and its 0/−1 levels 0.13 eV too high (12%). On SiC those of a C adatom over a second-layer C, which may not be the measured centre, were 2.01 eV too high (62%). Against 46 measured levels of main-group defects in bulk crystals, placed in the middle of such stacks' channels, HSE06 gave a value for 43, and was 0.13 eV off on average (7% of the gap). That missed our marks, but beat predicting no change between like cases. Against 24 measured levels of transition metals placed likewise, HSE06 was 0.18 eV off on average (13% of the gap). That passed our check. Against 9 measured levels in insulators, which are less surely assigned, HSE06 gave a value for 7, and was 0.54 eV off on average (8% of the insulator's calculated gap), mostly too low. That missed our marks, but beat predicting no change between like cases. Against 36 measured valence offsets at insulators, HSE06 was 0.73 eV off on average (36% of their size), mostly too low. That missed our marks, but beat predicting no change between like cases. HSE06's isotropic hyperfine couplings were a median of 22% from 9 measured ones. That missed our marks, but beat predicting no change between like cases."], "members": [{"member": "0%: a dangling bond on N, backed by two Si, 0.2 Å into the Si from interface 2, Si(110) under nitrided SiO₂ (at H131), from the valence edge of Si", "note": "In HSE06's charge +1 and 0 every held start rebonded, so that the defect left the site at which it was made, or spread into the glass. A level to a charge that stayed includes that rearrangement, which needn't be undone when the carrier returns.", "HSE06": 0.56, "HISS": 0.54, "r²SCAN": 0.68}, {"member": "25%: a dangling bond on N, backed by two Si, 0.2 Å into the Si₀.₇₅Ge₀.₂₅ from interface 2, strained Si₀.₇₅Ge₀.₂₅(110) under nitrided SiO₂ (at H131), from the valence edge of Si₀.₇₅Ge₀.₂₅", "note": "In HSE06's charge +1 and 0 every held start rebonded, so that the defect left the site at which it was made, or spread into the glass. A level to a charge that stayed includes that rearrangement, which needn't be undone when the carrier returns.", "HSE06": 0.82, "HISS": 0.83, "r²SCAN": 0.91}], "agreement": {"margin": 0.05, "all methods": {"on_each_member's_sign": {"agree": 2, "disagree": 0}, "on_each_pair's_order": {"agree": 1, "disagree": 0}}, "HISS against HSE06": {"on_each_member's_sign": {"agree": 2, "disagree": 0}, "on_each_pair's_order": {"agree": 1, "disagree": 0}, "mean_difference": -0.005, "mean_absolute_difference_as_percent_of_the_mean_size": 2.2, "mean_absolute_difference_in_changes_between_members_as_percent_of_their_mean_size": 11.5}, "r²SCAN against HSE06": {"on_each_member's_sign": {"agree": 2, "disagree": 0}, "on_each_pair's_order": {"agree": 1, "disagree": 0}, "mean_difference": 0.105, "mean_absolute_difference_as_percent_of_the_mean_size": 15.2, "mean_absolute_difference_in_changes_between_members_as_percent_of_their_mean_size": 11.5}}}, {"quantity": "the formation energy of charge 0, in eV, from the site with its H, with atoms exchanged with their elements", "methods_and_checks": ["Plane-wave PAW DFT, with waves that fade out about a cutoff of 510 eV and end at 561, the one k-point (¼, ¼, ¼) and 0.01 eV of Gaussian smearing. The meta-GGA r²SCAN and the screened hybrid HSE06 each relaxed all the atoms, at a fixed lattice. Each cell is a periodic stack of 200 to 350 atoms or so, and a charge's images are corrected for in a model of layered dielectrics. Each charge has the lowest form that a search found near that site with the charge kept at the defect. Where a level lies outside the stack's gap, one of its charges is only metastable, and may lie several eV over a form that gives its carrier to the bands. A layer's band edges are calculated apart, in the same functional on a k-mesh, and lined up by the potential at its inner atoms. They are the bulk material's, and lack a thin layer's confinement, though a monolayer's are those of the lone sheet. A crystal's have r²SCAN's shift from spin–orbit coupling, which nothing else has, and a glass's lie in the tails of its bands. Against 10 measured levels of dangling bonds at Si and SiC under SiO₂, HSE06 was 0.58 eV off on average (28% of the gap). That failed our check, as it did no better between like cases than predicting no change. On Si its +1/0 levels were on average 0.31 eV too low (28%), and its 0/−1 levels 0.13 eV too high (12%). On SiC those of a C adatom over a second-layer C, which may not be the measured centre, were 2.01 eV too high (62%). Against 46 measured levels of main-group defects in bulk crystals, placed in the middle of such stacks' channels, HSE06 gave a value for 43, and was 0.13 eV off on average (7% of the gap). That missed our marks, but beat predicting no change between like cases. Against 24 measured levels of transition metals placed likewise, HSE06 was 0.18 eV off on average (13% of the gap). That passed our check. Against 9 measured levels in insulators, which are less surely assigned, HSE06 gave a value for 7, and was 0.54 eV off on average (8% of the insulator's calculated gap), mostly too low. That missed our marks, but beat predicting no change between like cases. Against 36 measured valence offsets at insulators, HSE06 was 0.73 eV off on average (36% of their size), mostly too low. That missed our marks, but beat predicting no change between like cases. HSE06's isotropic hyperfine couplings were a median of 22% from 9 measured ones. That missed our marks, but beat predicting no change between like cases."], "members": [{"member": "0%: a dangling bond on N, backed by two Si, 0.2 Å into the Si from interface 2, Si(110) under nitrided SiO₂ (at H131), from the valence edge of Si", "note": "In HSE06's charge +1 and 0 every held start rebonded, so that the defect left the site at which it was made, or spread into the glass. A level to a charge that stayed includes that rearrangement, which needn't be undone when the carrier returns.", "HSE06": 1.15, "HISS": 1.21, "r²SCAN": 1.01}, {"member": "25%: a dangling bond on N, backed by two Si, 0.2 Å into the Si₀.₇₅Ge₀.₂₅ from interface 2, strained Si₀.₇₅Ge₀.₂₅(110) under nitrided SiO₂ (at H131), from the valence edge of Si₀.₇₅Ge₀.₂₅", "note": "In HSE06's charge +1 and 0 every held start rebonded, so that the defect left the site at which it was made, or spread into the glass. A level to a charge that stayed includes that rearrangement, which needn't be undone when the carrier returns.", "HSE06": 1.17, "HISS": 1.25, "r²SCAN": 1.04}], "agreement": {"margin": 0.05, "all methods": {"on_each_member's_sign": {"agree": 2, "disagree": 0}, "on_each_pair's_order": {"agree": 0, "disagree": 0, "too_close_to_tell": 1}}, "HISS against HSE06": {"on_each_member's_sign": {"agree": 2, "disagree": 0}, "on_each_pair's_order": {"agree": 0, "disagree": 0, "too_close_to_tell": 1}, "mean_difference": 0.07, "mean_absolute_difference_as_percent_of_the_mean_size": 6.0, "mean_absolute_difference_in_changes_between_members_as_percent_of_their_mean_size": null}, "r²SCAN against HSE06": {"on_each_member's_sign": {"agree": 2, "disagree": 0}, "on_each_pair's_order": {"agree": 0, "disagree": 0, "too_close_to_tell": 1}, "mean_difference": -0.135, "mean_absolute_difference_as_percent_of_the_mean_size": 11.6, "mean_absolute_difference_in_changes_between_members_as_percent_of_their_mean_size": null}}}, {"quantity": "the formation energy of charge −1, in eV, from the site with its H, with atoms exchanged with their elements and the Fermi level at the valence edge that each member names", "methods_and_checks": ["Plane-wave PAW DFT, with waves that fade out about a cutoff of 510 eV and end at 561, the one k-point (¼, ¼, ¼) and 0.01 eV of Gaussian smearing. The meta-GGA r²SCAN and the screened hybrid HSE06 each relaxed all the atoms, at a fixed lattice. Each cell is a periodic stack of 200 to 350 atoms or so, and a charge's images are corrected for in a model of layered dielectrics. Each charge has the lowest form that a search found near that site with the charge kept at the defect. Where a level lies outside the stack's gap, one of its charges is only metastable, and may lie several eV over a form that gives its carrier to the bands. A layer's band edges are calculated apart, in the same functional on a k-mesh, and lined up by the potential at its inner atoms. They are the bulk material's, and lack a thin layer's confinement, though a monolayer's are those of the lone sheet. A crystal's have r²SCAN's shift from spin–orbit coupling, which nothing else has, and a glass's lie in the tails of its bands. Against 10 measured levels of dangling bonds at Si and SiC under SiO₂, HSE06 was 0.58 eV off on average (28% of the gap). That failed our check, as it did no better between like cases than predicting no change. On Si its +1/0 levels were on average 0.31 eV too low (28%), and its 0/−1 levels 0.13 eV too high (12%). On SiC those of a C adatom over a second-layer C, which may not be the measured centre, were 2.01 eV too high (62%). Against 46 measured levels of main-group defects in bulk crystals, placed in the middle of such stacks' channels, HSE06 gave a value for 43, and was 0.13 eV off on average (7% of the gap). That missed our marks, but beat predicting no change between like cases. Against 24 measured levels of transition metals placed likewise, HSE06 was 0.18 eV off on average (13% of the gap). That passed our check. Against 9 measured levels in insulators, which are less surely assigned, HSE06 gave a value for 7, and was 0.54 eV off on average (8% of the insulator's calculated gap), mostly too low. That missed our marks, but beat predicting no change between like cases. Against 36 measured valence offsets at insulators, HSE06 was 0.73 eV off on average (36% of their size), mostly too low. That missed our marks, but beat predicting no change between like cases. HSE06's isotropic hyperfine couplings were a median of 22% from 9 measured ones. That missed our marks, but beat predicting no change between like cases."], "members": [{"member": "0%: a dangling bond on N, backed by two Si, 0.2 Å into the Si from interface 2, Si(110) under nitrided SiO₂ (at H131), from the valence edge of Si", "note": "In HSE06's charge +1 and 0 every held start rebonded, so that the defect left the site at which it was made, or spread into the glass. A level to a charge that stayed includes that rearrangement, which needn't be undone when the carrier returns.", "HSE06": 2.54, "HISS": 2.91, "r²SCAN": 2.13}, {"member": "25%: a dangling bond on N, backed by two Si, 0.2 Å into the Si₀.₇₅Ge₀.₂₅ from interface 2, strained Si₀.₇₅Ge₀.₂₅(110) under nitrided SiO₂ (at H131), from the valence edge of Si₀.₇₅Ge₀.₂₅", "note": "In HSE06's charge +1 and 0 every held start rebonded, so that the defect left the site at which it was made, or spread into the glass. A level to a charge that stayed includes that rearrangement, which needn't be undone when the carrier returns.", "HSE06": 2.28, "HISS": 2.63, "r²SCAN": 1.9}], "agreement": {"margin": 0.05, "all methods": {"on_each_member's_sign": {"agree": 2, "disagree": 0}, "on_each_pair's_order": {"agree": 1, "disagree": 0}}, "HISS against HSE06": {"on_each_member's_sign": {"agree": 2, "disagree": 0}, "on_each_pair's_order": {"agree": 1, "disagree": 0}, "mean_difference": 0.36, "mean_absolute_difference_as_percent_of_the_mean_size": 14.9, "mean_absolute_difference_in_changes_between_members_as_percent_of_their_mean_size": 7.7}, "r²SCAN against HSE06": {"on_each_member's_sign": {"agree": 2, "disagree": 0}, "on_each_pair's_order": {"agree": 1, "disagree": 0}, "mean_difference": -0.395, "mean_absolute_difference_as_percent_of_the_mean_size": 16.4, "mean_absolute_difference_in_changes_between_members_as_percent_of_their_mean_size": 11.5}}}]}